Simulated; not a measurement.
{"subject": "Segregation of Ru in place of Al to the coincidence interface of NiAl(110) with two sheets of graphene", "series": ["Guests in place of Al at the coincidence interface of NiAl(110) with two sheets of graphene, in which the guest changes", "Ru in place of Al at the interfaces of NiAl (CsCl type), in which the other material or the faces that meet changes"], "method": "Plane-wave PAW r²SCAN+rVV10, at a cutoff of 480 eV, with no spin–orbit coupling, zero-point energy or entropy. The periodic cell has 188 sites and one guest for every 1.04 nm² of the interface, 8.6 Å from its images. Its size is fixed, and its second interface, whose atoms are held, is 13.7 Å away across the NiAl. The learned potential PET-MAD proposed forms at the interface from 73 starts. r²SCAN+rVV10 relaxed 7 of those forms, mostly the likeliest to be lowest. The perfect crystal, in a cell of 128 sites, was searched likewise. Throughout, the perfect crystal included, the guest replaces one Al atom. It may prefer another sort of site, which isn't compared here. A guest beside a vacancy wasn't tried, and a large one may lie lower there. Nor was it tried on the sites of the C or inside that, where it may lie lower. Relaxations ran to 0.015 eV/Å, looser than the program's default, on 5 k-points with a Gaussian smearing of 0.25 eV. Each energy is a single point on 29 k-points, at a smearing of 0.15 eV, with a search for lower electronic states, extrapolated to no smearing. In those the program solves a few k-points and interpolates to the rest, which isn't its default, and the search's trials take a coarser mesh. The other cells' meshes are about as dense. The other methods are such single points on r²SCAN+rVV10's lowest structures, scaled to their own volume of NiAl: rev-vdW-DF2 (390 eV, lengths × 1.0083) and RPBE+D4 (390 eV, lengths × 0.9979). Neighbours are an element's atoms up to 1.25 times as far as its nearest. A segregation energy is a form's energy less that of the guest's lowest form in the perfect crystal, so a negative one means that the interface binds it. Whether the guest would dissolve or precipitate isn't tested.", "known_errors": "In our tests on 6 cases at interfaces, twice the area moved the lowest segregation energy by 0.04 eV on average (8% of the mean size, and at most 0.11 eV), and the change in the work of separation by 0.07 eV on average (8% of the mean size, and at most 0.18 eV). Harder searches on other potentials found a form over 0.05 eV lower, in the bulk or at the interface, in none of 20 random cases, and on the faces in 4 of 20. None of those tests had a compound wire or SiO2. ", "lab_check": "Too few measurements could be compared to pass or fail our segregation energies at interfaces. Against the only one, a loosely measured enthalpy at Al's interface with Al₂O₃, r²SCAN bound the guest too weakly, by 57% of the measured size.", "clean_interface": {"method": "r²SCAN+rVV10", "surface_cells_of_wire_and_partner": [9, 20], "angle_between_their_shortest_lattice_vectors_deg": 30.0, "wire_strain_percent": 0, "partner_principal_strains_percent": [0.8, -1.2], "wire_thickness_A": 13.7, "partner_thickness_A": 7.0, "wire_atoms_in_a_full_layer": 18, "wire_atoms_added_at_the_interface": 0, "wires_outer_layers": [{"atoms": 18, "spacing_from_the_partners_first_layer_A": 3.64}], "pairs_across_the_interface": {"Al-C": {"shortest_A": 3.58}, "Ni-C": {"shortest_A": 3.73}}, "work_of_separation_J_m2": 0.39, "work_of_parting_one_layer_within_the_wire_J_m2": 4.08, "found_by": "learned potentials' searches over translations and the number of the wire's formula units, with the lowest forms relaxed in r²SCAN+rVV10. The orientation and termination were chosen, and the interface was kept sharp."}, "in_the_perfect_crystal": [{"form": "in place of Al", "r²SCAN+rVV10": {"site_without_the_guest": {"neighbours": "8 Ni at a mean 2.47 Å and 6 Al at a mean 2.86 Å", "Voronoi_volume_A3": 11.7}, "guest_to_neighbours_A": {"Ni": [2.55, 2.55, 2.55, 2.55, 2.56, 2.56, 2.56, 2.56], "Al": [2.78, 2.78, 2.78, 2.78, 2.78, 2.79]}, "guest_Voronoi_volume_A3": 12.2, "largest_move_of_the_host_A": 0.08, "guest_Bader_charge_e": -0.87, "guest_Hirshfeld_moment_muB": 0.0}, "rev-vdW-DF2": {"guest_Hirshfeld_moment_muB": 0.0}, "RPBE+D4": {"guest_Hirshfeld_moment_muB": 0.0}}], "at_the_interface": [{"form": "in place of Al, 3.8 Å from the plane", "such_places_per_nm2": 0.96, "r²SCAN+rVV10": {"site_without_the_guest": {"neighbours": "8 Ni at a mean 2.45 Å and 6 Al at a mean 2.88 Å", "Voronoi_volume_A3": 11.5}, "guest_to_neighbours_A": {"Ni": [2.45, 2.45, 2.54, 2.54, 2.54, 2.54, 2.56, 2.56], "Al": [2.78, 2.78, 2.8, 2.8, 2.84, 2.84]}, "guest_Voronoi_volume_A3": 12.0, "largest_move_of_the_host_A": 0.12, "guest_Bader_charge_e": -0.75, "guest_Hirshfeld_moment_muB": 0.0, "segregation_energy_eV": -0.04}, "rev-vdW-DF2": {"guest_Hirshfeld_moment_muB": 0.0}, "RPBE+D4": {"guest_Hirshfeld_moment_muB": 0.0}}, {"form": "in place of Al, 3.8 Å from the plane (the tightest site)", "such_places_per_nm2": 1.92, "r²SCAN+rVV10": {"site_without_the_guest": {"neighbours": "8 Ni at a mean 2.45 Å and 6 Al at a mean 2.88 Å", "Voronoi_volume_A3": 11.5}, "guest_to_neighbours_A": {"Ni": [2.45, 2.45, 2.54, 2.54, 2.54, 2.54, 2.56, 2.56], "Al": [2.78, 2.79, 2.8, 2.8, 2.84, 2.84]}, "guest_Voronoi_volume_A3": 12.0, "largest_move_of_the_host_A": 0.12, "guest_Bader_charge_e": -0.75, "guest_Hirshfeld_moment_muB": 0.0, "segregation_energy_eV": -0.03}}, {"form": "in place of Al, 3.8 Å from the plane", "such_places_per_nm2": 1.92, "r²SCAN+rVV10": {"site_without_the_guest": {"neighbours": "8 Ni at a mean 2.45 Å and 6 Al at a mean 2.88 Å", "Voronoi_volume_A3": 11.5}, "guest_to_neighbours_A": {"Ni": [2.45, 2.45, 2.54, 2.54, 2.54, 2.54, 2.56, 2.56], "Al": [2.78, 2.78, 2.8, 2.8, 2.84, 2.84]}, "guest_Voronoi_volume_A3": 12.0, "largest_move_of_the_host_A": 0.12, "guest_Bader_charge_e": -0.75, "guest_Hirshfeld_moment_muB": 0.0, "segregation_energy_eV": -0.03}}, {"form": "in place of Al, 3.8 Å from the plane", "such_places_per_nm2": 1.92, "r²SCAN+rVV10": {"site_without_the_guest": {"neighbours": "8 Ni at a mean 2.45 Å and 6 Al at a mean 2.88 Å", "Voronoi_volume_A3": 11.5}, "guest_to_neighbours_A": {"Ni": [2.45, 2.45, 2.54, 2.54, 2.54, 2.54, 2.56, 2.56], "Al": [2.79, 2.79, 2.8, 2.8, 2.84, 2.84]}, "guest_Voronoi_volume_A3": 12.0, "largest_move_of_the_host_A": 0.12, "guest_Bader_charge_e": -0.75, "guest_Hirshfeld_moment_muB": 0.0, "segregation_energy_eV": -0.03}}, {"form": "in place of Al, 3.8 Å from the plane", "such_places_per_nm2": 0.96, "r²SCAN+rVV10": {"site_without_the_guest": {"neighbours": "8 Ni at a mean 2.45 Å and 6 Al at a mean 2.88 Å", "Voronoi_volume_A3": 11.5}, "guest_to_neighbours_A": {"Ni": [2.45, 2.45, 2.54, 2.54, 2.54, 2.54, 2.56, 2.56], "Al": [2.79, 2.79, 2.8, 2.8, 2.84, 2.84]}, "guest_Voronoi_volume_A3": 12.0, "largest_move_of_the_host_A": 0.12, "guest_Bader_charge_e": -0.75, "guest_Hirshfeld_moment_muB": 0.0, "segregation_energy_eV": -0.03}}, {"form": "in place of Al, 3.8 Å from the plane", "such_places_per_nm2": 0.96, "r²SCAN+rVV10": {"site_without_the_guest": {"neighbours": "8 Ni at a mean 2.45 Å and 6 Al at a mean 2.88 Å", "Voronoi_volume_A3": 11.5}, "guest_to_neighbours_A": {"Ni": [2.45, 2.45, 2.54, 2.54, 2.54, 2.54, 2.56, 2.56], "Al": [2.79, 2.79, 2.8, 2.8, 2.84, 2.84]}, "guest_Voronoi_volume_A3": 12.0, "largest_move_of_the_host_A": 0.12, "guest_Bader_charge_e": -0.75, "guest_Hirshfeld_moment_muB": 0.0, "segregation_energy_eV": -0.03}}, {"form": "in place of Al, 1.7 Å from the plane (the roomiest site)", "such_places_per_nm2": 1.92, "r²SCAN+rVV10": {"site_without_the_guest": {"neighbours": "6 Ni at a mean 2.51 Å and 4 Al at a mean 2.88 Å", "Voronoi_volume_A3": 16.6}, "guest_to_neighbours_A": {"Ni": [2.52, 2.52, 2.52, 2.52, 2.54, 2.54], "Al": [2.8, 2.8, 2.91, 2.92]}, "guest_Voronoi_volume_A3": 16.5, "largest_move_of_the_host_A": 0.06, "guest_Bader_charge_e": -0.3, "guest_Hirshfeld_moment_muB": 1.62, "segregation_energy_eV": 0.22}}], "lowest_form": {"segregation_energy_eV": {"r²SCAN+rVV10": -0.04, "rev-vdW-DF2": 0.0, "RPBE+D4": 0.0}, "agreement": "In r²SCAN+rVV10, rev-vdW-DF2 and RPBE+D4 the value is within 0.05 eV of zero."}, "cohesion": {"method": "The cell is parted between its two materials by 13 Å of vacuum, with a dipole correction, and relaxed. The change in the work of separation is the guest's energy on the faces less that in its lowest form at the interface (Rice and Wang's measure), so a positive one strengthens it and a negative one embrittles it. This is ideal brittle parting, with no plasticity, and it matters only as far as the guest gathers there. r²SCAN+rVV10 relaxed 2 of the potential's forms on the faces. The two materials stay joined at the cell's second interface.", "lab_check": "This sort missed its lab check, of the sign of a guest's effect on adhesion. With the guest in the lowest form that counted on either face, r²SCAN (in some cases r²SCAN+rVV10) had the right sign in 12 of 13 cases where it lowers a measured adhesion, and in 6 of 11 where it raises one (3 of 11 before we found values on oxides' faces unsound, and stopped counting them). With the guest kept on the wire's face those were 9 of 13 and 9 of 11. Most of the measurements are loose, and a bare face can be far more reactive than a real one.", "with_the_guest_on_the_face_of_the_wire": {"form": "in place of Al, 2.1 Å beneath the outermost plane of the face of NiAl", "r²SCAN+rVV10": {"site_without_the_guest": {"neighbours": "8 Ni at a mean 2.45 Å and 6 Al at a mean 2.88 Å", "Voronoi_volume_A3": 11.5}, "guest_to_neighbours_A": {"Ni": [2.45, 2.45, 2.54, 2.54, 2.54, 2.54, 2.56, 2.56], "Al": [2.78, 2.78, 2.8, 2.8, 2.85, 2.85]}, "guest_Voronoi_volume_A3": 12.0, "largest_move_of_the_host_A": 0.13, "guest_Bader_charge_e": -0.75, "guest_Hirshfeld_moment_muB": 0.0, "change_in_work_function_eV": 0.0, "segregation_energy_eV": -0.02}, "rev-vdW-DF2": {"guest_Hirshfeld_moment_muB": 0.0}, "RPBE+D4": {"guest_Hirshfeld_moment_muB": 0.0}, "change_in_work_of_separation_eV_per_guest": {"r²SCAN+rVV10": 0.01, "rev-vdW-DF2": 0.01, "RPBE+D4": -0.01}, "at_this_coverage": {"r²SCAN+rVV10": {"J_m2": 0.0, "percent_of_the_clean_work": 0.4}}, "agreement": "In r²SCAN+rVV10, rev-vdW-DF2 and RPBE+D4 the value is within 0.05 eV of zero."}, "with_the_guest_on_the_face_of_the_other_material": "No form there counted, so there's no value, though that parting may be the easier one."}, "structure": {"about": "The lowest form at the interface, relaxed in r²SCAN+rVV10, in Å, from the guest outwards. The interface is normal to z.", "cell": [[8.573, 0.0, 0.0], [0.0, 12.123, 0.0], [-4.121, 0.0, 20.717]], "atoms": "Ru 0.00 0.00 0.00; Ni 1.54 0.00 1.91; Ni -1.54 0.00 1.91; Ni -1.50 2.05 -0.04; Ni 1.50 -2.05 -0.04; Ni -1.50 -2.05 -0.04; Ni 1.50 2.05 -0.04; Ni -1.48 0.00 -2.09; Ni 1.48 0.00 -2.09; Al 0.00 -1.97 1.96; Al 0.00 1.97 1.96; Al 0.00 -1.96 -1.99; Al 0.00 1.97 -1.99; Al -2.84 0.00 -0.05; Al 2.84 0.00 -0.05; Al 0.00 -4.04 -0.03; Al 0.00 4.04 -0.03; Al 0.00 0.00 -4.07; Al -2.87 -2.03 -2.07; Al -2.87 2.03 -2.07; Al 2.87 2.03 -2.07; Al 2.87 -2.03 -2.07; Al -2.87 -2.03 2.10; Al 2.87 2.03 2.10; Al 2.87 -2.03 2.10; Al -2.87 2.03 2.10; Ni 1.42 -4.04 1.89; Ni -1.42 4.04 1.90; Ni -1.42 -4.04 1.90; Ni -4.29 0.00 1.89; Ni 1.42 4.04 1.89; Ni 1.42 -4.03 -2.04; Ni -1.42 4.03 -2.04; Ni -1.42 -4.03 -2.04; Ni 1.42 4.03 -2.04; Ni 4.29 -2.02 -0.04; Ni 4.29 2.02 -0.04; Ni 4.29 0.00 -2.05; Ni 1.42 -2.02 -4.08; Ni -1.42 2.02 -4.08; Ni -1.42 -2.02 -4.08; Ni 1.42 2.02 -4.08; Al -2.86 4.05 -0.02; Al -2.86 -4.05 -0.02; Al 2.86 -4.05 -0.02; Al 2.86 4.05 -0.02; Al -2.86 0.00 -4.08; Al 2.86 0.00 -4.08; Al 0.00 -4.04 -4.06; Al 0.00 4.04 -4.06; C 0.64 -1.21 5.61; C 1.36 0.01 5.61; C 0.64 1.22 5.61; C -0.78 -1.20 5.61; C -0.78 1.22 5.61; C -1.50 0.01 5.61; Ni -4.29 -4.05 1.90; Ni -4.29 4.05 1.90; Ni 1.42 -6.06 -0.04; Ni -1.42 6.06 -0.04; Ni 4.29 4.06 -2.04; Ni 4.29 -4.06 -2.04; Ni 1.43 0.00 -6.09; Ni -1.43 0.00 -6.09; C 1.36 -2.42 5.62; Ni 4.29 -2.03 -4.10; Ni 4.29 2.03 -4.10; C 1.36 2.43 5.62; C 2.79 0.01 5.62; C -1.50 -2.42 5.62; C -1.50 2.43 5.62; C -2.92 0.01 5.62; Al 0.00 -6.06 -2.05; Al -2.85 -4.04 -4.07; Al 2.85 -4.04 -4.07; Al -2.85 4.04 -4.07; Al 2.85 4.04 -4.07; Al 0.00 -6.06 2.08; Al 0.00 -2.02 -6.10; Al 0.00 2.02 -6.10; C 0.64 -3.63 5.62; C 2.79 -2.42 5.62; C 0.64 3.64 5.62; C 2.79 2.43 5.62; C -0.78 -3.63 5.62; C -0.78 3.64 5.62; C -2.92 -2.42 5.62; C -2.92 2.43 5.62; C -3.64 -1.20 5.62; C -3.64 1.22 5.62; Al -2.85 -6.06 -2.05; Al 2.85 -6.06 -2.05; Al -2.85 6.06 2.07; Al 2.85 -6.06 2.08; Al -2.85 -2.02 -6.10; Al -2.85 2.02 -6.10; Al 2.85 -2.02 -6.10; Al 2.85 2.02 -6.10; Ni 4.29 -6.06 -0.05; Ni -1.43 -4.04 -6.08; Ni 1.43 -4.04 -6.08; Ni 1.43 4.04 -6.08; Ni -1.43 4.04 -6.08; Ni 4.29 0.00 -6.08; Ni 1.42 -6.06 -4.08; Ni -1.42 -6.06 -4.08; C 1.36 -4.84 5.62; C 1.36 4.86 5.62; C -1.50 -4.84 5.62; C -1.50 4.86 5.62; C -3.64 -3.63 5.63; C -3.64 3.64 5.63; C -5.07 -1.20 5.63; C -5.07 1.22 5.63; C 2.79 -4.84 5.63; C 2.79 4.86 5.63; C -2.92 -4.84 5.63; C -2.92 4.86 5.63; Al 0.00 0.00 -8.20; C 0.65 -6.05 5.62; C -0.78 -6.05 5.62; Ni -1.43 -2.02 -8.02; Ni -1.43 2.02 -8.02; Ni 1.43 -2.02 -8.02; Ni 1.43 2.02 -8.02; C -5.07 -3.63 5.63; C -5.07 3.64 5.63; Ni 4.29 -4.04 -6.08; Ni 4.29 4.04 -6.08; Ni 4.29 -6.06 -4.08; Al 0.00 -6.06 -6.10; Al 2.86 0.00 -8.19; C -0.06 0.00 8.96; C -3.64 -6.05 5.63; Al 2.86 -6.06 -6.10; Al -2.86 -6.06 -6.10; C 1.37 0.00 8.96; C -0.77 -1.21 8.96; C -0.77 1.21 8.96; Al 0.00 -4.04 -8.19; Al 0.00 4.04 -8.19; C 2.09 -1.21 8.96; C 2.09 1.21 8.96; C -0.06 -2.42 8.97; C -0.06 2.43 8.97; C -2.20 -1.21 8.97; C -2.20 1.21 8.97; Ni 4.29 -2.02 -8.02; Ni 4.29 2.02 -8.02; C 1.37 -2.42 8.96; C 1.37 2.43 8.96; C -2.92 0.00 8.96; Al 2.86 -4.04 -8.20; Al 2.86 4.04 -8.20; C -5.07 -6.05 5.63; C -0.77 -3.64 8.97; C -0.77 3.64 8.97; C -2.92 -2.42 8.97; C -2.92 2.43 8.97; C 2.09 -3.64 8.97; C 2.09 3.64 8.97; C -2.20 -3.64 8.97; C -2.20 3.64 8.97; C -4.34 0.00 8.97; Al 5.72 0.00 -8.20; Ni -1.43 -6.06 -8.02; Ni 1.43 -6.06 -8.02; C -0.06 -4.85 8.97; C -0.06 4.85 8.97; C -4.34 -2.42 8.96; C -4.34 2.43 8.96; C 1.37 -4.85 8.97; C 1.37 4.85 8.97; C -5.06 -1.21 8.96; C -5.06 1.21 8.96; C -2.92 -4.85 8.97; C -2.92 4.85 8.97; Al 5.72 -4.04 -8.20; Al 5.72 4.04 -8.20; C -0.77 -6.06 8.97; C -5.06 -3.64 8.97; C -5.06 3.64 8.97; Ni 4.28 -6.06 -8.02; C 2.09 -6.06 8.97; C -2.20 -6.06 8.97; C -4.34 -4.85 8.97; C -4.34 4.85 8.97; C -5.06 -6.06 8.97"}, "run_times": ["r²SCAN+rVV10 stresses of the perfect crystal, for its lattice, in the DFT code (2 atoms): 11 s on 16 vCPUs (AMD EPYC).", "relaxations with the learned potential PET-MAD, which propose the guest's sites, 3 runs (128 to 188 atoms): 49 to 451 s each on 16 vCPUs (AMD EPYC, Intel Xeon).", "r²SCAN+rVV10 relaxation, 15 runs (128 to 188 atoms): 196 to 1,979 s each on 8 vCPUs (AMD EPYC, AMD EPYC 9755, Intel Xeon).", "r²SCAN+rVV10 single point, with a search for lower electronic states, in the DFT code, 10 runs (128 to 188 atoms): 189 to 2,452 s each on 16 vCPUs (AMD EPYC, Intel Xeon).", "rev-vdW-DF2 stresses of the perfect crystal, for its lattice, in the DFT code (2 atoms): 11 s on 16 vCPUs (AMD EPYC).", "rev-vdW-DF2 single point, with a search for lower electronic states, in the DFT code, 3 runs (128 to 188 atoms): 89 to 478 s each on 16 vCPUs (AMD EPYC, AMD EPYC 9755, Intel Xeon).", "RPBE+D4 stresses of the perfect crystal, for its lattice, in the DFT code (2 atoms): 8 s on 16 vCPUs (AMD EPYC).", "RPBE+D4 single point, with a search for lower electronic states, in the DFT code, 3 runs (128 to 188 atoms): 98 to 831 s each on 16 vCPUs (AMD EPYC, Intel Xeon).", "r²SCAN+rVV10 relaxation (188 atoms): 575 s on 16 vCPUs (Intel Xeon).", "r²SCAN+rVV10 single point, with a search for lower electronic states, in the DFT code (188 atoms): 340 s on 32 vCPUs (AMD EPYC).", "rev-vdW-DF2 single point, with a search for lower electronic states, in the DFT code, 2 runs (188 atoms): 20 to 24 s each on one H200.", "RPBE+D4 single point, with a search for lower electronic states, in the DFT code, 2 runs (188 atoms): 18 to 23 s each on one H200.", "r²SCAN+rVV10 single point, with a search for lower electronic states, in the DFT code (188 atoms): 57 s on one H200.", "r²SCAN+rVV10 single point, with a search for lower electronic states, in the DFT code (188 atoms): 99 s on one H100.", "rev-vdW-DF2 single point, with a search for lower electronic states, in the DFT code (188 atoms): 31 s on one H100.", "RPBE+D4 single point, with a search for lower electronic states, in the DFT code (188 atoms): 27 s on one H100."]}